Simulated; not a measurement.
{"formula": "Co2Ni3", "space_group": "R-3m", "property": "magnetic ground state among collinear orders", "method": {"name": "r²SCAN", "program": "dft", "known_error": "On metals of V to Ni other than oxides and halides in our tests, it told rightly whether a magnet has a net moment or is an antiferromagnet in 82 of 96, made strong magnets' net moments 14% too large on average, and gave moments to 13 of 22 that have no magnetic order. Its competing phases and elements may have used one too. Put on one zero, their energies agreed within 0.13 meV per atom in nine of ten, but about one magnetic run in fifty ended in another state."}, "notes": ["The moments are spins alone, and a site's is that within a sphere whose radius is about 0.4 of its atom's shortest bond.", "A label such as Ni1 counts that element's sites, in the structure's order.", "Moments that are too large can reverse the polarisation's sign, as they do in iron.", "r²SCAN puts the magnetic metals Cr, Fe and Co too low in energy beside many of their compounds, so one that has been made can seem unstable, most of all where that element is among its competing phases.", "In our tests r²SCAN made most magnetic metals' net moments too large, a few by over half. A weak moment can be several times too large, and even a large one may not be real."], "caution": "Some of these results are doubtful; see the notes after them.", "structure": {"cell": {"a": 2.454, "c": 30.449}, "sites": [["Co", "6c", 0, 0, 0.4002], ["Ni", "3a", 0, 0, 0], ["Ni", "6c", 0, 0, 0.2001]], "relaxed_in": "r²SCAN", "starting_structure": "a calculated one from the Alexandria database"}, "values": {"magnetic_order": "ferromagnetic", "kind_of_order_is_decided_in_this_method": true, "net_moment_μB_per_formula_unit": 5.87, "magnetisation_T": 1.29, "site_moments_μB": {"Co": 1.98, "Ni1": 0.78, "Ni2": 0.78}, "spin_polarisation_at_fermi_level_percent": -72, "list_of_orders": [{"order": "parallel spins", "energy_meV_per_magnetic_atom": 0}, {"order": "spins opposed in none of the Co–Co pairs at 2.45 Å, none of the Co–Ni1 pairs at 2.48 Å and all of the Ni2–Ni2 pairs at 2.48 Å", "energy_meV_per_magnetic_atom": 17.4}, {"order": "spins opposed in none of the Co–Co pairs at 2.45 Å, half of the Co–Ni1 pairs at 2.48 Å and all of the Ni2–Ni2 pairs at 2.48 Å", "energy_meV_per_magnetic_atom": 58}]}, "measured": ["Measured on Ni0.6Co0.4 (alloy, fcc, Fm-3m): saturation magnetisation 1.16 T."], "ground_state": {"method": "r²SCAN", "program": "dft", "energy_above_hull_meV_per_atom": 26}, "notes_on_the_results": {"notes": ["By their coarse meshes of k-points, the list's energies can be several meV off.", "The polarisation is averaged over about 0.1 eV, and is negative since it favours the minority spin.", "Another structure of this formula, one from Alexandria in space group I4/mmm, lies 18 meV per atom below the crystal.", "This is the lowest state found from 18 collinear starts. The list's distances and energies, per Co or Ni atom, are from rougher runs with fewer k-points, on the structure relaxed from parallel spins. With the two compared states relaxed and with the full k-points, the best other state lies 17.3 meV per Co or Ni atom higher. The list leaves out further states, from +115 up."]}}